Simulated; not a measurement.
{"formula": "Cu3PS4", "space_group": "Pmn2_1", "property": "relaxed structure and ground state", "method": {"name": "MS2", "program": "VASP 6.6.1", "in_general": "The crystal is relaxed with density functional theory in VASP, a plane-wave PAW code, using MS2, a meta-GGA functional, with spin. DFT starts from a learned potential's guess (PET-MAD or PET-OMat) where that lies near the starting structure, and from the starting structure too where the guess goes far. A few collinear magnetic orders are tried wherever a moment survives, and the relaxation keeps the starting symmetry unless such an order lowers it. All this is at 0 K, for perfectly ordered crystals, without zero-point energy, spin–orbit coupling, a Hubbard U or long-range dispersion forces. VASP gives the energies, forces and stresses, and our own optimiser moves the atoms and the cell, with the stress corrected for the finite cutoff. In our tests, runs on one structure settled in states up to 0.17 eV per atom apart, and volumes were up to 8% too small."}, "structure": {"cell": {"a": 7.21, "b": 6.287, "c": 6.037}, "sites": [["Cu", "2a", 0, 0.1482, 0], ["Cu", "4b", 0.2456, 0.3227, 0.489], ["P", "2a", 0, 0.8242, 0.502], ["S", "2a", 0, 0.1327, 0.6223], ["S", "2a", 0, 0.819, 0.1584], ["S", "4b", 0.2367, 0.6674, 0.6151]], "relaxed_in": "MS2", "starting_structure": "a measured one from the Crystallography Open Database", "before_relaxation": {"space_group": "Pmn2_1", "cell": {"a": 7.282, "b": 6.339, "c": 6.075}, "sites": [["Cu", "2a", 0, 0.1475, 0], ["Cu", "4b", 0.2456, 0.3216, 0.489], ["P", "2a", 0, 0.8234, 0.5016], ["S", "2a", 0, 0.1281, 0.6193], ["S", "2a", 0, 0.8175, 0.1601], ["S", "4b", 0.233, 0.668, 0.6119]]}}, "values": {"volume_Å3_per_atom": 17.1, "density_g_per_cm3": 4.25, "formation_energy_eV_per_atom": -0.216, "band_gap_eV": 1.51, "least_direct_gap_eV": 1.54, "magnetic_order": "none"}, "measured": ["Measured at an unlisted temperature: a = 7.282 Å, b = 6.339 Å and c = 6.075 Å (Zeitschrift für Kristallographie 217, 51, 2002; COD 8104123). The relaxed volume is 2.4% smaller. In the measured cell, the relaxed fractional coordinates put every atom within 0.04 Å of its measured place."], "notes_on_the_results": {"notes": ["Relaxed Cu₃PS₄: space group Pmn2_1, 16 atoms in the primitive cell, 17.10 Å³ per atom, 4.25 g/cm³", "Neighbours: Cu1 has 4 S (2 at 2.28 and 2 at 2.33 Å) [CuS₄ tetrahedron]. Cu2 has 4 S (1 at 2.26, 2 at 2.28 and 1 at 2.30 Å) [CuS₄ tetrahedron, angles 104 to 114°]. P has 4 S (2 at 2.07 and 2 at 2.09 Å). S1 has 1 P at 2.07 Å and 3 Cu at 2.28 Å. S2 has 1 P at 2.07 Å and 3 Cu at 2.28 Å. S3 has 1 P at 2.09 Å and 3 Cu (1 at 2.26, 1 at 2.30 and 1 at 2.33 Å). The shortest Cu–Cu distance is 3.48 Å.", "Formation energy: −0.216 eV per atom, from fcc Cu (space group Fm-3m), black P (space group Cmce; measured enthalpies usually start from red P or else from white P, which lies higher) and orthorhombic S₈ (space group Fddd).", "Magnetism: no moments survive from a start with parallel spins.", "Band gap (MS2): 1.51 eV, indirect, from Γ to a point near k = (0, 0, 0.4). The least direct gap is 1.54 eV, at Γ. Here k is in the reciprocal axes of the conventional cell."]}, "run_times": {"this_calculation": ["VASP, MS2 single point (16 atoms, 3×3×3 k-mesh, spin-polarised, light settings): 5.9 min on 4 vCPUs (AMD EPYC).", "VASP, MS2 single point (16 atoms, 72 k-points): 3.0 min on 16 vCPUs (AMD EPYC).", "The learned potential PET-OMat, finite-difference Hessian to precondition DFT's relaxation (16 atoms): 12 s on 4 vCPUs (Intel Xeon).", "VASP, MS2 relaxation (16 atoms, 3×3×3 k-mesh, 3 steps): 4.8 min on 16 vCPUs (AMD EPYC).", "VASP, MS2 single point with band energies (16 atoms, 36 k-points, bands at 109 k-points): 7.1 min on 16 vCPUs (AMD EPYC).", "Together these used 4.4 vCPU-hours."]}}